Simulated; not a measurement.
{"material": "ErAs on ZnO(0001)", "family": "contacts to zinc oxide and gallium oxide", "design": {"semiconductor": "ZnO", "face": "(0001)", "contact": "ErAs"}, "name": "ErAs on ZnO(0001)", "semiconductor": "ZnO", "semiconductor_face": "(0001)", "contact": "ErAs", "contact_structure": "rock salt", "contact_space_group": "Fm-3m", "spin": "none, so any magnetic order is left out", "terminating_element": null, "segregated_element": null, "method": "Periodic cells of alternating semiconductor and contact, each with two interfaces and its own orientation of the contact, which takes the strain. The learned potential PET-MAD chose each cell's endings and arrangement. Our DFT code then relaxed all but the semiconductor's middle in r²SCAN (PAW, 480 eV). That build's own runs of the bulk crystals set its energies and levels against tables of the crystals' lattices, energies of formation and HSE06 band edges. A barrier joins r²SCAN's Fermi level to the bulk's HSE06 band edges through the electrostatic potential in that middle, with spin–orbit coupling in the valence edge. It is the named face's, and the interface energy is the mean of that face's and the opposite one's. The interface energy is against the bulk semiconductor and the strained contact, whose strain energy is the learned potential's, at the chemical potentials given, which are in the middle of any range that is left free, and against the pure element for any added atoms. That with no reservoir has each cell at the potentials that favour it least, of those that the two crystals allow. A relaxation has settled once its forces are under 0.12 eV/Å and the next step promises under 0.03 eV, or once they are under 0.35 eV/Å and two steps have gained under 0.03 eV.", "check_against_measurements": {"summary": "This method failed its comparison with measurements on such contacts. Against published electron barriers of 28 contacts on ZnO and β-Ga₂O₃, it was 0.57 eV off (root mean square), and 0.28 eV too low on average. The difference between two contacts was 0.75 eV off, which is worse than the 0.25 eV of predicting none, as it makes barriers vary with the metal far more than measured ones do. Compounds and interface energies are unchecked. That comparison came before the search was made to favour stoichiometric faces, and a rerun of most of its cases was still worse than predicting none. The calculated gaps of ZnO and β-Ga₂O₃ are only 2.50 and 4.19 eV, against a measured 3.35 (as quoted in Allen's thesis, University of Canterbury, 2008) and 4.88 (as quoted by Mock et al., Physical Review B 96, 245205, 2017), so hole barriers are probably too low. So these values are this method's, and aren't known to be a real contact's.", "properties": {}}, "notes": ["on this polar face the barrier is rough, as the potential's slope in the semiconductor's middle is followed in a straight line to the face", "arsenic's chemical potential is against its layers as r²SCAN relaxed them, which lie much further apart than in grey arsenic", "the 4f electrons of Er are held in the core, as for a trivalent atom", "every interface is clean and at 0 K; the search lets the outer 3 to 4 Å of each crystal mix, which for a reactive metal can take up most or all of the contact, as that may be only 11 Å thick", "the search is short and can miss the lowest arrangement, and the barriers have no image lowering or band bending", "the k-mesh is shifted to leave out the zone's centre, so states at a band's very edge aren't sampled; a negative barrier means that the Fermi level lies in the band, and its size is rough", "VASP supplied the band edges' small steps from the k-mesh to the true extrema, and the spin–orbit shift", "the learned potential was given Y in place of Er", "in choosing the cells, any more or less O than a stoichiometric face has was priced at whichever end of the semiconductor's range of chemical potentials favours it least", "the search could add or remove outer atoms, so the element that meets the contact needn't be the one that usually ends this face"], "caution": "Some of these results are doubtful; see the notes after them.", "electron_barrier_eV": -1.16, "hole_barrier_eV": 3.65, "hse06_band_gap_eV": 2.5, "interface_energy_J_per_m2": -1.62, "interface_energy_with_no_reservoir_J_per_m2": 0.96, "values_are": "means over the cells", "cells_without_a_result": 0, "barrier_standard_error_eV": 0.27, "barrier_standard_error_is": "from the 0.27 eV by which such a contact's cells usually scatter", "chemical_potentials_against_the_elements_eV": {"Zn": -1.64, "O": -1.64, "Er": -1.77, "As": -1.77}, "cells": [{"contact_face": "(111)", "contact_strains_percent": [5.5, 5.5], "area_angstrom2": 63.6, "formula": "As16Er22O61Zn55", "electron_barrier_eV": -1.16, "hole_barrier_eV": 3.65, "interface_energy_J_per_m2": -1.62, "rough_electron_barrier_at_the_opposite_face_eV": null, "depth_of_the_deepest_atom_whose_bonding_differs_from_the_bulks_angstrom": 5.4, "k_mesh": [4, 4, 1], "largest_force_eV_per_angstrom": 0.038, "relaxation_settled": true, "thickest_mixed_layer_angstrom": 1.6, "contact_atoms": 38, "contact_atoms_over_3.6_angstrom_from_the_semiconductors": 21, "structure_from_the_learned_potential": {"lattice_angstrom": [[-1.619, 8.415, 0.0], [-6.478, -5.61, 0.0], [1.361, 1.288, 37.871]], "species": ["Er", "Er", "Er", "Er", "As", "As", "As", "As", "Er", "Er", "Er", "Er", "O", "O", "O", "O", "O", "O", "O", "Zn", "Zn", "Zn", "Zn", "Zn", "Zn", "O", "O", "O", "O", "O", "O", "O", "Zn", "Zn", "Zn", "Zn", "Zn", "Zn", "Zn", "O", "O", "O", "O", "O", "O", "O", "Zn", "Zn", "Zn", "Zn", "Zn", "Zn", "Zn", "O", "O", "O", "O", "O", "O", "O", "Zn", "Zn", "Zn", "Zn", "Zn", "Zn", "Zn", "O", "O", "O", "O", "O", "O", "O", "Zn", "Zn", "Zn", "Zn", "Zn", "Zn", "Zn", "O", "O", "O", "O", "O", "O", "O", "Zn", "Zn", "Zn", "Zn", "Zn", "Zn", "Zn", "O", "O", "O", "O", "O", "O", "O", "Zn", "Zn", "Zn", "Zn", "Zn", "Zn", "Zn", "Zn", "Zn", "Zn", "Zn", "Zn", "O", "O", "O", "O", "Zn", "O", "Er", "Er", "Zn", "O", "O", "O", "O", "O", "O", "O", "Er", "Er", "Er", "Er", "As", "As", "As", "As", "Er", "Er", "Er", "Er", "As", "As", "As", "As", "Er", "Er", "Er", "Er", "As", "As", "As", "As"], "cartesian_positions_angstrom": [[-3.239, 5.603, -15.823], [-2.452, 1.435, -15.759], [-6.504, 2.758, -15.761], [-5.625, -1.409, -15.762], [-0.976, -0.387, -14.147], [-1.463, 3.835, -14.144], [-5.662, 4.95, -14.143], [-4.86, 0.926, -13.921], [-3.717, 3.378, -12.548], [-3.299, -1.294, -12.54], [-7.569, 0.692, -12.539], [-6.474, -3.744, -11.968], [-3.239, 5.614, -11.24], [-1.868, 2.768, -11.081], [-7.941, 2.603, -11.08], [-4.761, -2.574, -11.078], [-3.189, -0.113, -10.696], [-4.782, 2.901, -10.694], [-6.599, 0.012, -10.694], [-4.977, 4.817, -10.106], [-1.678, 4.485, -10.102], [-1.431, -0.9, -10.102], [-4.995, -0.909, -10.022], [-6.383, 1.972, -10.022], [-3.192, 1.734, -10.021], [-4.862, 4.722, -8.196], [-1.656, 4.65, -8.194], [-1.578, -0.952, -8.193], [-6.477, -3.738, -8.236], [-6.459, 1.884, -8.113], [-4.877, -0.924, -8.114], [-3.236, 1.85, -8.112], [-4.938, -2.834, -7.521], [-6.463, -5.524, -7.52], [-1.552, 2.751, -7.519], [-6.522, 0.005, -7.489], [-4.832, 2.842, -7.49], [-3.22, -0.04, -7.488], [-3.238, 5.61, -7.488], [-4.858, -2.802, -5.553], [-6.489, 0.002, -5.538], [-3.234, -0.006, -5.538], [-4.854, 2.817, -5.539], [-0.0, 0.002, -5.552], [-1.621, 2.807, -5.551], [-3.239, 5.612, -5.546], [-6.478, -3.739, -4.897], [-1.625, 4.665, -4.892], [-4.863, -0.938, -4.9], [-6.479, 1.876, -4.901], [-1.609, -0.932, -4.893], [-3.235, 1.869, -4.9], [-4.866, 4.685, -4.893], [-6.478, -3.74, -2.929], [-1.619, 4.675, -2.929], [-4.858, -0.935, -2.929], [-6.478, 1.87, -2.929], [-1.619, -0.935, -2.929], [-3.239, 1.87, -2.929], [-4.858, 4.675, -2.929], [-4.858, -2.805, -2.296], [-6.478, 0.0, -2.296], [-3.239, 0.0, -2.296], [-4.858, 2.805, -2.296], [0.0, 0.0, -2.296], [-1.619, 2.805, -2.296], [-3.239, 5.61, -2.296], [-4.858, -2.805, -0.316], [-6.478, 0.0, -0.316], [-3.239, 0.0, -0.316], [-4.858, 2.805, -0.316], [0.0, 0.0, -0.316], [-1.619, 2.805, -0.316], [-3.239, 5.61, -0.316], [-6.478, -3.74, 0.316], [-1.619, 4.675, 0.316], [-4.858, -0.935, 0.316], [-6.478, 1.87, 0.316], [-1.619, -0.935, 0.316], [-3.239, 1.87, 0.316], [-4.858, 4.675, 0.316], [-6.478, -3.74, 2.296], [-1.619, 4.675, 2.296], [-4.858, -0.935, 2.296], [-6.478, 1.87, 2.296], [-1.619, -0.935, 2.296], [-3.239, 1.87, 2.296], [-4.858, 4.675, 2.296], [-4.858, -2.805, 2.929], [-6.478, 0.0, 2.929], [-3.239, 0.0, 2.929], [-4.858, 2.805, 2.929], [0.0, 0.0, 2.929], [-1.619, 2.805, 2.929], [-3.239, 5.61, 2.929], [-4.851, -2.681, 4.879], [-6.519, 0.025, 4.978], [-3.257, -0.01, 4.94], [-4.808, 2.779, 5.017], [-0.106, -0.079, 4.864], [-1.575, 2.759, 4.95], [-3.217, 5.591, 4.944], [-6.41, -3.738, 5.529], [-1.623, 4.602, 5.572], [-4.886, -0.877, 5.667], [-6.529, 1.928, 5.36], [-1.677, -0.954, 5.63], [-3.09, 1.768, 5.679], [-4.916, 4.782, 5.483], [-4.683, 3.162, 7.261], [-3.946, -0.525, 7.995], [-3.505, 5.251, 7.675], [-7.311, 3.637, 7.471], [-6.36, 0.013, 7.765], [-1.571, 4.648, 7.647], [-2.07, -1.216, 7.607], [-6.188, 2.013, 8.018], [-3.269, 1.843, 7.733], [-1.722, 2.925, 8.713], [-0.358, 1.498, 8.854], [-1.482, -0.372, 9.646], [-4.567, 1.952, 9.839], [-5.439, -3.909, 10.273], [-5.254, 3.983, 10.355], [-3.599, -0.122, 10.01], [-2.631, 6.222, 10.759], [-2.558, 2.939, 10.564], [-0.377, 0.526, 11.297], [-5.829, -2.284, 11.207], [-5.906, 1.038, 11.232], [-3.706, 4.588, 11.666], [-4.75, -0.653, 11.972], [-1.26, 7.118, 12.271], [-0.992, 2.394, 12.278], [-2.679, -1.937, 13.853], [-3.491, 2.231, 13.844], [-6.82, -0.678, 14.025], [-5.876, -4.785, 14.237], [-2.744, 4.542, 15.505], [-1.903, 0.345, 15.514], [-5.085, -2.469, 15.555], [-5.856, 1.763, 15.546], [-4.306, -0.12, 17.229], [-1.085, 2.696, 17.237], [-5.096, 4.089, 17.249], [-1.889, 6.873, 17.233], [-5.938, -4.793, 18.798], [-2.682, -1.99, 18.816], [-6.752, -0.599, 18.81], [-3.486, 2.22, 18.82], [-5.119, -2.459, 20.521], [-1.874, 0.366, 20.496], [-5.916, 1.738, 20.492], [-2.709, 4.549, 20.506]]}, "structure_relaxed_in_r2scan": {"lattice_angstrom": [[-1.619, 8.415, 0.0], [-6.478, -5.61, 0.0], [1.346, 1.271, 37.508]], "species": ["Er", "Er", "Er", "Er", "As", "As", "As", "As", "Er", "Er", "Er", "Er", "O", "O", "O", "O", "O", "O", "O", "Zn", "Zn", "Zn", "Zn", "Zn", "Zn", "O", "O", "O", "O", "O", "O", "O", "Zn", "Zn", "Zn", "Zn", "Zn", "Zn", "Zn", "O", "O", "O", "O", "O", "O", "O", "Zn", "Zn", "Zn", "Zn", "Zn", "Zn", "Zn", "O", "O", "O", "O", "O", "O", "O", "Zn", "Zn", "Zn", "Zn", "Zn", "Zn", "Zn", "O", "O", "O", "O", "O", "O", "O", "Zn", "Zn", "Zn", "Zn", "Zn", "Zn", "Zn", "O", "O", "O", "O", "O", "O", "O", "Zn", "Zn", "Zn", "Zn", "Zn", "Zn", "Zn", "O", "O", "O", "O", "O", "O", "O", "Zn", "Zn", "Zn", "Zn", "Zn", "Zn", "Zn", "Zn", "Zn", "Zn", "Zn", "Zn", "O", "O", "O", "O", "Zn", "O", "Er", "Er", "Zn", "O", "O", "O", "O", "O", "O", "O", "Er", "Er", "Er", "Er", "As", "As", "As", "As", "Er", "Er", "Er", "Er", "As", "As", "As", "As", "Er", "Er", "Er", "Er", "As", "As", "As", "As"], "cartesian_positions_angstrom": [[-3.24, 5.605, -15.726], [-2.443, 1.431, -15.653], [-6.504, 2.77, -15.659], [-5.642, -1.408, -15.658], [-0.981, -0.396, -14.063], [-1.467, 3.838, -14.058], [-5.662, 4.946, -14.058], [-4.865, 0.925, -13.838], [-3.728, 3.364, -12.519], [-3.318, -1.277, -12.513], [-7.547, 0.698, -12.512], [-6.475, -3.741, -11.974], [-3.238, 5.611, -11.187], [-1.857, 2.747, -11.072], [-7.929, 2.626, -11.072], [-4.787, -2.57, -11.07], [-3.205, -0.15, -10.663], [-4.746, 2.908, -10.661], [-6.626, 0.044, -10.659], [-4.971, 4.837, -10.135], [-1.703, 4.489, -10.134], [-1.421, -0.916, -10.134], [-5.023, -0.908, -10.033], [-6.374, 1.998, -10.033], [-3.176, 1.714, -10.033], [-4.866, 4.727, -8.207], [-1.661, 4.64, -8.206], [-1.569, -0.954, -8.206], [-6.478, -3.74, -8.181], [-6.456, 1.888, -8.113], [-4.885, -0.925, -8.113], [-3.234, 1.841, -8.113], [-4.927, -2.829, -7.523], [-6.464, -5.538, -7.523], [-1.564, 2.757, -7.522], [-6.531, 0.005, -7.514], [-4.827, 2.848, -7.514], [-3.217, -0.05, -7.513], [-3.239, 5.61, -7.508], [-4.855, -2.803, -5.54], [-6.491, 0.001, -5.547], [-3.233, -0.011, -5.547], [-4.852, 2.816, -5.547], [-0.0, -0.003, -5.54], [-1.623, 2.807, -5.54], [-3.239, 5.61, -5.552], [-6.478, -3.739, -4.909], [-1.624, 4.668, -4.901], [-4.864, -0.934, -4.911], [-6.474, 1.875, -4.912], [-1.611, -0.935, -4.901], [-3.237, 1.865, -4.911], [-4.862, 4.683, -4.901], [-6.478, -3.74, -2.929], [-1.619, 4.675, -2.929], [-4.858, -0.935, -2.929], [-6.478, 1.87, -2.929], [-1.619, -0.935, -2.929], [-3.239, 1.87, -2.929], [-4.858, 4.675, -2.929], [-4.858, -2.805, -2.296], [-6.478, 0.0, -2.296], [-3.239, 0.0, -2.296], [-4.858, 2.805, -2.296], [0.0, 0.0, -2.296], [-1.619, 2.805, -2.296], [-3.239, 5.61, -2.296], [-4.858, -2.805, -0.316], [-6.478, 0.0, -0.316], [-3.239, 0.0, -0.316], [-4.858, 2.805, -0.316], [0.0, 0.0, -0.316], [-1.619, 2.805, -0.316], [-3.239, 5.61, -0.316], [-6.478, -3.74, 0.316], [-1.619, 4.675, 0.316], [-4.858, -0.935, 0.316], [-6.478, 1.87, 0.316], [-1.619, -0.935, 0.316], [-3.239, 1.87, 0.316], [-4.858, 4.675, 0.316], [-6.478, -3.74, 2.296], [-1.619, 4.675, 2.296], [-4.858, -0.935, 2.296], [-6.478, 1.87, 2.296], [-1.619, -0.935, 2.296], [-3.239, 1.87, 2.296], [-4.858, 4.675, 2.296], [-4.858, -2.805, 2.929], [-6.478, 0.0, 2.929], [-3.239, 0.0, 2.929], [-4.858, 2.805, 2.929], [0.0, 0.0, 2.929], [-1.619, 2.805, 2.929], [-3.239, 5.61, 2.929], [-4.834, -2.673, 4.894], [-6.506, 0.058, 4.983], [-3.267, 0.008, 4.948], [-4.795, 2.784, 4.984], [-0.121, -0.066, 4.859], [-1.567, 2.769, 4.958], [-3.208, 5.599, 4.944], [-6.394, -3.75, 5.522], [-1.606, 4.616, 5.586], [-4.886, -0.866, 5.698], [-6.524, 1.969, 5.375], [-1.682, -0.94, 5.636], [-3.116, 1.803, 5.697], [-4.898, 4.762, 5.504], [-4.728, 3.231, 7.38], [-3.898, -0.45, 7.995], [-3.464, 5.292, 7.705], [-7.279, 3.572, 7.5], [-6.324, 0.008, 7.809], [-1.535, 4.659, 7.649], [-2.039, -1.18, 7.624], [-6.156, 1.967, 8.165], [-3.305, 1.876, 7.74], [-1.709, 2.9, 8.696], [-0.368, 1.445, 8.824], [-1.484, -0.372, 9.668], [-4.551, 1.937, 9.901], [-5.407, -3.952, 10.263], [-5.194, 3.986, 10.316], [-3.59, -0.122, 9.997], [-2.618, 6.23, 10.705], [-2.525, 2.926, 10.55], [-0.341, 0.513, 11.266], [-5.847, -2.306, 11.137], [-5.921, 1.007, 11.196], [-3.641, 4.583, 11.606], [-4.797, -0.693, 11.918], [-1.25, 7.096, 12.217], [-0.975, 2.368, 12.23], [-2.71, -1.96, 13.751], [-3.506, 2.233, 13.74], [-6.845, -0.698, 13.939], [-5.915, -4.819, 14.186], [-2.764, 4.539, 15.385], [-1.957, 0.34, 15.38], [-5.094, -2.486, 15.442], [-5.868, 1.758, 15.445], [-4.323, -0.138, 17.091], [-1.107, 2.679, 17.108], [-5.113, 4.077, 17.119], [-1.911, 6.861, 17.102], [-5.96, -4.803, 18.614], [-2.697, -1.998, 18.64], [-6.771, -0.608, 18.624], [-3.497, 2.213, 18.652], [-5.136, -2.475, 20.31], [-1.896, 0.347, 20.29], [-5.934, 1.726, 20.28], [-2.718, 4.531, 20.3]]}}], "notes_on_the_results": {"why_null": "Values of rough_electron_barrier_at_the_opposite_face_eV that aren't known to be sound are left out.", "notes": ["in cell 1 one or more of the contact's atoms have at least four O neighbours, as in their oxide, which the mixed layer's thickness can miss; the barrier is that of this reacted interface", "in cell 1 the two interfaces together hold much more O than the semiconductor's formula gives, as the search could add and remove atoms; a real contact with less O to draw on could have another barrier", "at electron barriers under 0.37 eV the Fermi level is inside r²SCAN's own conduction band, whose electrons may hold the barrier up", "in its cell the two crystals have mixed, so the interface isn't abrupt: the barrier there is that of the mixed layer found, and not of the contact's own crystal and face, and the interface energy includes the heat of that reaction, as far as this thin cell and short search let it go", "the search could add or remove atoms at the chemical potentials given, as if from a reservoir, and the interface energy includes what that gained; had the two crystals been their only source, with pure elements left over, the same cells would give 0.96 J/m², or less if those elements reacted in turn", "the bulk lattices, and any relaxation that isn't's, with its printed forces, are from older builds, which hold a lanthanide's 4f shell in the core by other PAW files: pslibrary's, with an added f projector"]}, "run_times": ["structure search with the learned potential PET-MAD, 2 runs (112 to 154 atoms): 431 to 467 s each on 16 vCPUs (Intel Xeon).", "r²SCAN relaxation in our DFT code (154 atoms): 157 s on 16 vCPUs (AMD EPYC).", "r²SCAN single point of a contact's cell in our DFT code (154 atoms): 87 s on 32 vCPUs (AMD EPYC).", "r²SCAN single point of the bulk semiconductor in our DFT code (4 atoms): 3 s on 16 vCPUs (AMD EPYC).", "r²SCAN single points of the bulk references in our DFT code, 6 runs (2 to 4 atoms): 3 to 9 s each on 8 vCPUs (AMD EPYC, Intel Xeon)."]}